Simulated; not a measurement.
{"formula": "LaAc3S6", "space_group": "R-3", "property": "electric field gradients and quadrupole couplings", "method": {"name": "r²SCAN+rVV10", "program": "dft", "known_error": "In our tests on 74 crystals, 83 quadrupole couplings of various elements lay typically 10% from the measured ones, and within 25% four times in five, though small ones can be far off."}, "notes": ["The gradients are for atoms at rest. Vzz is the tensor's principal value of largest size. A coupling is the size of eQVzz/h, for the isotope's tabulated quadrupole moment Q (Stone, IAEA, INDC(NDS)-0833, 2021). A site's number counts its element's sites in the structure's order.", "We haven't compared a gradient at Ac with measurement, so the known error doesn't cover it.", "The values leave out spin–orbit coupling.", "The remaining notes are on the crystal's structure and ground state.", "The gap in r²SCAN+rVV10 is typically 20 to 30% too narrow, by our tests."], "structure": {"cell": {"a": 12.438, "c": 14.535}, "sites": [["La", "3a", 0, 0, 0], ["La", "3b", 0, 0, 0.5], ["Ac", "18f", 0.0451, 0.2686, 0.2041], ["S", "18f", 0.0244, 0.213, 0.4022], ["S", "18f", 0.0303, 0.19, 0.8758]], "relaxed_in": "r²SCAN+rVV10", "starting_structure": "a calculated one from the Alexandria database"}, "values": {"sites": {"La1": {"Vzz_1e21_V_per_m2": -6.67, "asymmetry": 0.0, "Vzz_axis": "along c", "isotope": "139La", "quadrupole_coupling_size_MHz": 33.2, "highest_NQR_line_MHz": 7.12}, "La2": {"Vzz_1e21_V_per_m2": 8.82, "asymmetry": 0.0, "Vzz_axis": "along c", "isotope": "139La", "quadrupole_coupling_size_MHz": 43.9, "highest_NQR_line_MHz": 9.42}, "Ac": {"Vzz_1e21_V_per_m2": -18.5, "asymmetry": 0.33}, "S1": {"Vzz_1e21_V_per_m2": -0.59, "asymmetry": 0.73, "isotope": "33S", "quadrupole_coupling_size_MHz": 0.997, "highest_NQR_line_MHz": 0.541}, "S2": {"Vzz_1e21_V_per_m2": -1.58, "asymmetry": 0.54, "isotope": "33S", "quadrupole_coupling_size_MHz": 2.65, "highest_NQR_line_MHz": 1.39}}}, "ground_state": {"method": "r²SCAN+rVV10", "program": "dft", "energy_above_hull_meV_per_atom": 89, "magnetic_order": "none"}, "run_times": {"this_property": ["r²SCAN+rVV10 single point with electric field gradients (20 atoms, 54 k-points): 16 s on 16 vCPUs (Intel Xeon)."]}}